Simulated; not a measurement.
{"material": "amorphous Al₁O₁.₀₉N₀.₂₇ on 4H-SiC", "family": "amorphous insulators on GaN and silicon carbide", "design": {"channel": "4H-SiC", "host": "Al", "guest": "Al", "share": 0.4, "nitrogen": 0.2}, "what": "one periodic stack of amorphous Al₁O₁.₀₉N₀.₂₇ and 4H-SiC(0001), with two interfaces", "formula": "Al50C120H24N16O63Si120", "method": "Quenched from the melt with the learned potential PET-MAD, and partly relaxed in r²SCAN with the channel's inner planes held. The barriers use this stack's line-up, HSE06 edges for the channel, and dielectric-dependent PBE0 edges for the vibrating glass. The channel is two mirrored halves, whose backs are capped with hydrogen and face each other across a gap.", "check_against_measurements": {"summary": "Barriers for holes were compared with 18 photoemission values from three groups, mostly of simple oxides on GaN. A change of insulator within one group's values was 0.63 eV off, against 1.03 eV for predicting no change, but among the metal oxides alone it was hardly better than predicting no change. Barriers for electrons failed the same check (1.6 eV off, no better than no change), and oxynitrides, the interface's own dipole and the other properties are unchecked.", "properties": {"barrier for holes": {"bar": "missed, with an error in a change of 0.63 eV, where 0.5 was allowed and predicting no change gives 1.03", "least_change_taken_as_resolved": "0.65 eV"}}, "failed": {"barrier for electrons": "an error in a change of 1.63 eV, against a bar of 0.50 and 1.60 for predicting no change"}}, "known_limit": "Against 12 measured cases on GaN and SiC, ten of this method's conduction edges were within about 0.8 eV, as often high as low. MgO's was about 3 eV too low, and that of an oxide of Al and Ti 1.5 eV too high. So a change in the barrier for electrons between insulators was no better than predicting none.", "caveats": ["By our own rule, a cell is partly crystallised if its cations' strongest Bragg peak is over half a perfect crystal's. Glassy ones have 0.15 to 0.4 of it, and some lie between.", "The hybrid's gaps of these glasses can miss those of real films by about 2 eV either way. Silica's is 9.9 eV against a measured 8.9 (Afanas'ev and Stesmans, 2000), and MgO's barriers on GaN are 2.3 eV for holes and 0.1 for electrons, against a measured 1.2 and 2.8 (Supardan and colleagues, 2019)."], "against_photoemission": "This very pair wasn't compared. In the check's Al₂O₃ on 4H-SiC, the insulator's conduction edge over the channel's valence edge is 0.82 eV below one group's measured value, and the barrier for holes is 0.71 eV above one group's measured value. Nitrogen moves the valence edge, and this design may miss by another amount.", "quench_ps": 13.8, "partly_crystallised": false, "strongest_bragg_peak_of_the_cations": 0.231, "barriers_ev": {"electrons": 0.694, "holes": 2.095}, "r2scan_gap_at_one_k_point_ev": 2.663, "largest_force_left_ev_angstrom": 0.119, "structure_from_learned_potential": {"lattice_angstrom": [[9.228, 5.328, 0.0], [-9.228, 5.328, 0.0], [0.0, 0.0, 44.38]], "sites_fractional": [["Si", 0.0008, 0.5026, 0.6176], ["Si", 0.1704, 0.8385, 0.6174], ["Si", 0.0011, 0.0061, 0.6189], ["Si", 0.1649, 0.3374, 0.6159], ["Si", 0.3399, 0.6724, 0.6178], ["Si", 0.3331, 0.1696, 0.6167], ["Si", 0.4961, 0.5002, 0.6204], ["Si", 0.67, 0.8408, 0.6198], ["Si", 0.5027, 0.0083, 0.6166], ["Si", 0.6679, 0.3374, 0.6172], ["Si", 0.8392, 0.6675, 0.6202], ["Si", 0.832, 0.1725, 0.6161], ["C", 0.1699, 0.6693, 0.6042], ["C", 0.3358, 0.004, 0.6026], ["C", 0.1651, 0.1698, 0.6031], ["C", 0.334, 0.5037, 0.6032], ["C", 0.5039, 0.8392, 0.604], ["C", 0.5006, 0.3381, 0.6039], ["C", 0.6682, 0.6701, 0.6071], ["C", 0.8344, 0.004, 0.6044], ["C", 0.6675, 0.171, 0.6021], ["C", 0.8357, 0.5033, 0.6031], ["C", 0.0013, 0.8387, 0.6047], ["C", 0.9987, 0.3362, 0.6026], ["Si", 0.1671, 0.6668, 0.5611], ["Si", 0.3338, 0.0006, 0.5605], ["Si", 0.166, 0.1667, 0.5607], ["Si", 0.3337, 0.5007, 0.5608], ["Si", 0.5007, 0.834, 0.561], ["Si", 0.5002, 0.3347, 0.5612], ["Si", 0.6668, 0.6671, 0.5624], ["Si", 0.8334, 0.0001, 0.5611], ["Si", 0.6667, 0.1674, 0.5602], ["Si", 0.8337, 0.5008, 0.5609], ["Si", 0.9999, 0.8343, 0.5615], ["Si", 0.9995, 0.3338, 0.5603], ["C", 0.1667, 0.5, 0.5467], ["C", 0.3333, 0.8333, 0.5467], ["C", 0.1667, 1.0, 0.5467], ["C", 0.3333, 0.3333, 0.5467], ["C", 0.5, 0.6667, 0.5467], ["C", 0.5, 0.1667, 0.5467], ["C", 0.6667, 0.5, 0.5467], ["C", 0.8333, 0.8333, 0.5467], ["C", 0.6667, 1.0, 0.5467], ["C", 0.8333, 0.3333, 0.5467], ["C", 0.0, 0.6667, 0.5467], ["C", 0.0, 0.1667, 0.5467], ["Si", 0.1667, 0.5, 0.504], ["Si", 0.3333, 0.8333, 0.504], ["Si", 0.1667, 1.0, 0.504], ["Si", 0.3333, 0.3333, 0.504], ["Si", 0.5, 0.6667, 0.504], ["Si", 0.5, 0.1667, 0.504], ["Si", 0.6667, 0.5, 0.504], ["Si", 0.8333, 0.8333, 0.504], ["Si", 0.6667, 1.0, 0.504], ["Si", 0.8333, 0.3333, 0.504], ["Si", 0.0, 0.6667, 0.504], ["Si", 0.0, 0.1667, 0.504], ["C", 0.1667, 0.6667, 0.4898], ["C", 0.3333, 0.0, 0.4898], ["C", 0.1667, 0.1667, 0.4898], ["C", 0.3333, 0.5, 0.4898], ["C", 0.5, 0.8333, 0.4898], ["C", 0.5, 0.3333, 0.4898], ["C", 0.6667, 0.6667, 0.4898], ["C", 0.8333, 0.0, 0.4898], ["C", 0.6667, 0.1667, 0.4898], ["C", 0.8333, 0.5, 0.4898], ["C", 0.0, 0.8333, 0.4898], ["C", 0.0, 0.3333, 0.4898], ["Si", 0.1667, 0.6667, 0.4473], ["Si", 0.3333, 0.0, 0.4473], ["Si", 0.1667, 0.1667, 0.4473], ["Si", 0.3333, 0.5, 0.4473], ["Si", 0.5, 0.8333, 0.4473], ["Si", 0.5, 0.3333, 0.4473], ["Si", 0.6667, 0.6667, 0.4473], ["Si", 0.8333, 0.0, 0.4473], ["Si", 0.6667, 0.1667, 0.4473], ["Si", 0.8333, 0.5, 0.4473], ["Si", 0.0, 0.8333, 0.4473], ["Si", 0.0, 0.3333, 0.4473], ["C", 1.0, 0.5, 0.4332], ["C", 0.1667, 0.8333, 0.4332], ["C", 0.0, 0.0, 0.4332], ["C", 0.1667, 0.3333, 0.4332], ["C", 0.3333, 0.6667, 0.4332], ["C", 0.3333, 0.1667, 0.4332], ["C", 0.5, 0.5, 0.4332], ["C", 0.6667, 0.8333, 0.4332], ["C", 0.5, 1.0, 0.4332], ["C", 0.6667, 0.3333, 0.4332], ["C", 0.8333, 0.6667, 0.4332], ["C", 0.8333, 0.1667, 0.4332], ["Si", 1.0, 0.5, 0.3906], ["Si", 0.1667, 0.8333, 0.3906], ["Si", 0.0, 0.0, 0.3906], ["Si", 0.1667, 0.3333, 0.3906], ["Si", 0.3333, 0.6667, 0.3906], ["Si", 0.3333, 0.1667, 0.3906], ["Si", 0.5, 0.5, 0.3906], ["Si", 0.6667, 0.8333, 0.3906], ["Si", 0.5, 1.0, 0.3906], ["Si", 0.6667, 0.3333, 0.3906], ["Si", 0.8333, 0.6667, 0.3906], ["Si", 0.8333, 0.1667, 0.3906], ["C", 0.1667, 0.6667, 0.3763], ["C", 0.3333, 0.0, 0.3763], ["C", 0.1667, 0.1667, 0.3763], ["C", 0.3333, 0.5, 0.3763], ["C", 0.5, 0.8333, 0.3763], ["C", 0.5, 0.3333, 0.3763], ["C", 0.6667, 0.6667, 0.3763], ["C", 0.8333, 0.0, 0.3763], ["C", 0.6667, 0.1667, 0.3763], ["C", 0.8333, 0.5, 0.3763], ["C", 0.0, 0.8333, 0.3763], ["C", 0.0, 0.3333, 0.3763], ["H", 0.1667, 0.6667, 0.3522], ["H", 0.3333, 0.0, 0.3522], ["H", 0.1667, 0.1667, 0.3522], ["H", 0.3333, 0.5, 0.3522], ["H", 0.5, 0.8333, 0.3522], ["H", 0.5, 0.3333, 0.3522], ["H", 0.6667, 0.6667, 0.3522], ["H", 0.8333, 0.0, 0.3522], ["H", 0.6667, 0.1667, 0.3522], ["H", 0.8333, 0.5, 0.3522], ["H", 0.0, 0.8333, 0.3522], ["H", 0.0, 0.3333, 0.3522], ["Si", 0.0046, 0.5008, 0.001], ["Si", 0.1771, 0.8405, 0.9997], ["Si", 0.0013, 0.003, 0.0021], ["Si", 0.1639, 0.3333, 0.0006], ["Si", 0.3379, 0.674, 0.9994], ["Si", 0.3337, 0.1724, 0.9993], ["Si", 0.5011, 0.5027, 0.0003], ["Si", 0.6688, 0.8345, 0.9962], ["Si", 0.5059, 0.0103, 0.0012], ["Si", 0.6673, 0.3396, 0.0031], ["Si", 0.8493, 0.6706, 0.9943], ["Si", 0.833, 0.1667, 0.0005], ["C", 0.1701, 0.6714, 0.014], ["C", 0.337, 0.0074, 0.0143], ["C", 0.1684, 0.1698, 0.0146], ["C", 0.3349, 0.5038, 0.0138], ["C", 0.5057, 0.8398, 0.013], ["C", 0.4987, 0.3369, 0.0149], ["C", 0.6742, 0.6689, 0.0105], ["C", 0.832, 0.9983, 0.0139], ["C", 0.6701, 0.173, 0.0157], ["C", 0.8383, 0.5053, 0.0134], ["C", 0.0059, 0.8362, 0.0129], ["C", 0.0009, 0.3339, 0.0152], ["Si", 0.1674, 0.6677, 0.0566], ["Si", 0.3336, 0.0013, 0.0568], ["Si", 0.1672, 0.1673, 0.057], ["Si", 0.3336, 0.5008, 0.0565], ["Si", 0.5016, 0.8344, 0.0561], ["Si", 0.499, 0.3336, 0.0572], ["Si", 0.6689, 0.6676, 0.0551], ["Si", 0.8322, 0.9991, 0.0565], ["Si", 0.6674, 0.1676, 0.0574], ["Si", 0.8345, 0.5019, 0.0564], ["Si", 0.0005, 0.8329, 0.0561], ["Si", 0.0001, 0.3333, 0.0571], ["C", 0.1667, 0.5, 0.0708], ["C", 0.3333, 0.8333, 0.0708], ["C", 0.1667, 1.0, 0.0708], ["C", 0.3333, 0.3333, 0.0708], ["C", 0.5, 0.6667, 0.0708], ["C", 0.5, 0.1667, 0.0708], ["C", 0.6667, 0.5, 0.0708], ["C", 0.8333, 0.8333, 0.0708], ["C", 0.6667, 1.0, 0.0708], ["C", 0.8333, 0.3333, 0.0708], ["C", 0.0, 0.6667, 0.0708], ["C", 0.0, 0.1667, 0.0708], ["Si", 0.1667, 0.5, 0.1135], ["Si", 0.3333, 0.8333, 0.1135], ["Si", 0.1667, 1.0, 0.1135], ["Si", 0.3333, 0.3333, 0.1135], ["Si", 0.5, 0.6667, 0.1135], ["Si", 0.5, 0.1667, 0.1135], ["Si", 0.6667, 0.5, 0.1135], ["Si", 0.8333, 0.8333, 0.1135], ["Si", 0.6667, 1.0, 0.1135], ["Si", 0.8333, 0.3333, 0.1135], ["Si", 0.0, 0.6667, 0.1135], ["Si", 0.0, 0.1667, 0.1135], ["C", 0.1667, 0.6667, 0.1277], ["C", 0.3333, 0.0, 0.1277], ["C", 0.1667, 0.1667, 0.1277], ["C", 0.3333, 0.5, 0.1277], ["C", 0.5, 0.8333, 0.1277], ["C", 0.5, 0.3333, 0.1277], ["C", 0.6667, 0.6667, 0.1277], ["C", 0.8333, 0.0, 0.1277], ["C", 0.6667, 0.1667, 0.1277], ["C", 0.8333, 0.5, 0.1277], ["C", 0.0, 0.8333, 0.1277], ["C", 0.0, 0.3333, 0.1277], ["Si", 0.1667, 0.6667, 0.1702], ["Si", 0.3333, 0.0, 0.1702], ["Si", 0.1667, 0.1667, 0.1702], ["Si", 0.3333, 0.5, 0.1702], ["Si", 0.5, 0.8333, 0.1702], ["Si", 0.5, 0.3333, 0.1702], ["Si", 0.6667, 0.6667, 0.1702], ["Si", 0.8333, 0.0, 0.1702], ["Si", 0.6667, 0.1667, 0.1702], ["Si", 0.8333, 0.5, 0.1702], ["Si", 0.0, 0.8333, 0.1702], ["Si", 0.0, 0.3333, 0.1702], ["C", 1.0, 0.5, 0.1843], ["C", 0.1667, 0.8333, 0.1843], ["C", 0.0, 0.0, 0.1843], ["C", 0.1667, 0.3333, 0.1843], ["C", 0.3333, 0.6667, 0.1843], ["C", 0.3333, 0.1667, 0.1843], ["C", 0.5, 0.5, 0.1843], ["C", 0.6667, 0.8333, 0.1843], ["C", 0.5, 1.0, 0.1843], ["C", 0.6667, 0.3333, 0.1843], ["C", 0.8333, 0.6667, 0.1843], ["C", 0.8333, 0.1667, 0.1843], ["Si", 1.0, 0.5, 0.2269], ["Si", 0.1667, 0.8333, 0.2269], ["Si", 0.0, 0.0, 0.2269], ["Si", 0.1667, 0.3333, 0.2269], ["Si", 0.3333, 0.6667, 0.2269], ["Si", 0.3333, 0.1667, 0.2269], ["Si", 0.5, 0.5, 0.2269], ["Si", 0.6667, 0.8333, 0.2269], ["Si", 0.5, 1.0, 0.2269], ["Si", 0.6667, 0.3333, 0.2269], ["Si", 0.8333, 0.6667, 0.2269], ["Si", 0.8333, 0.1667, 0.2269], ["C", 0.1667, 0.6667, 0.2411], ["C", 0.3333, 0.0, 0.2411], ["C", 0.1667, 0.1667, 0.2411], ["C", 0.3333, 0.5, 0.2411], ["C", 0.5, 0.8333, 0.2411], ["C", 0.5, 0.3333, 0.2411], ["C", 0.6667, 0.6667, 0.2411], ["C", 0.8333, 0.0, 0.2411], ["C", 0.6667, 0.1667, 0.2411], ["C", 0.8333, 0.5, 0.2411], ["C", 0.0, 0.8333, 0.2411], ["C", 0.0, 0.3333, 0.2411], ["H", 0.1667, 0.6667, 0.2653], ["H", 0.3333, 0.0, 0.2653], ["H", 0.1667, 0.1667, 0.2653], ["H", 0.3333, 0.5, 0.2653], ["H", 0.5, 0.8333, 0.2653], ["H", 0.5, 0.3333, 0.2653], ["H", 0.6667, 0.6667, 0.2653], ["H", 0.8333, 0.0, 0.2653], ["H", 0.6667, 0.1667, 0.2653], ["H", 0.8333, 0.5, 0.2653], ["H", 0.0, 0.8333, 0.2653], ["H", 0.0, 0.3333, 0.2653], ["Al", 0.2834, 0.2437, 0.8334], ["O", 0.5636, 0.1967, 0.7091], ["Al", 0.1453, 0.1546, 0.9418], ["N", 0.1193, 0.2039, 0.8113], ["Al", 0.8939, 0.5504, 0.6823], ["Al", 0.8911, 0.3256, 0.7724], ["O", 0.7527, 0.5324, 0.7092], ["Al", 0.3572, 0.0321, 0.9407], ["N", 0.6264, 0.4398, 0.7634], ["O", 0.5125, 0.0431, 0.9648], ["O", 0.3786, 0.9152, 0.9142], ["Al", 0.0464, 0.0272, 0.7844], ["N", 0.8469, 0.9605, 0.7951], ["O", 0.0087, 0.0086, 0.9648], ["O", 0.6268, 0.8573, 0.8336], ["Al", 0.2368, 0.7882, 0.8455], ["O", 0.9215, 0.122, 0.8598], ["N", 0.399, 0.0874, 0.7579], ["O", 0.3697, 0.6795, 0.6555], ["O", 0.4977, 0.9719, 0.8569], ["O", 0.3241, 0.7021, 0.8664], ["N", 0.1934, 0.4717, 0.7052], ["Al", 0.933, 0.6576, 0.8545], ["O", 0.1243, 0.8307, 0.8676], ["Al", 0.6866, 0.2063, 0.9468], ["O", 0.1308, 0.9277, 0.7914], ["O", 0.3314, 0.3837, 0.8615], ["O", 0.1364, 0.9947, 0.9187], ["Al", 0.0552, 0.4562, 0.8289], ["O", 0.6856, 0.7677, 0.7374], ["Al", 0.2726, 0.7598, 0.9374], ["Al", 0.6985, 0.362, 0.7269], ["Al", 0.5177, 0.8152, 0.8659], ["O", 0.6714, 0.3265, 0.6532], ["O", 0.9748, 0.1853, 0.7004], ["O", 0.8898, 0.7064, 0.7615], ["Al", 0.7191, 0.391, 0.8955], ["O", 0.4762, 0.4811, 0.9618], ["O", 0.7255, 0.2435, 0.7533], ["Al", 0.2197, 0.6465, 0.719], ["O", 0.659, 0.0187, 0.7008], ["O", 0.6694, 0.9907, 0.9022], ["O", 0.1914, 0.9893, 0.7043], ["O", 0.169, 0.1198, 0.8643], ["Al", 0.2728, 0.9076, 0.7779], ["Al", 0.9389, 0.5574, 0.9307], ["O", 0.6757, 0.8734, 0.6579], ["N", 0.1549, 0.3269, 0.9611], ["O", 0.0674, 0.6215, 0.8374], ["O", 0.9209, 0.503, 0.773], ["O", 0.309, 0.4942, 0.9102], ["O", 0.0384, 0.2085, 0.9116], ["O", 0.0104, 0.4927, 0.9642], ["O", 0.1802, 0.843, 0.6531], ["N", 0.8891, 0.2899, 0.8145], ["Al", 0.7331, 0.3029, 0.8315], ["O", 0.9993, 0.4919, 0.6548], ["O", 0.2054, 0.5096, 0.8047], ["O", 0.5577, 0.701, 0.8909], ["N", 0.8658, 0.8977, 0.907], ["Al", 0.5079, 0.8703, 0.6763], ["N", 0.3317, 0.1805, 0.9586], ["O", 0.6678, 0.8254, 0.9592], ["Al", 0.0237, 0.6611, 0.7499], ["Al", 0.9611, 0.8636, 0.9377], ["Al", 0.548, 0.0692, 0.8904], ["Al", 0.5097, 0.2492, 0.7829], ["Al", 0.1821, 0.3533, 0.7841], ["O", 0.0929, 0.4105, 0.8657], ["O", 0.2156, 0.8591, 0.9622], ["Al", 0.9217, 0.1323, 0.8196], ["Al", 0.1938, 0.8367, 0.691], ["Al", 0.3147, 0.4925, 0.6726], ["O", 0.5197, 0.0186, 0.654], ["O", 0.5356, 0.1831, 0.9196], ["N", 0.8325, 0.3543, 0.922], ["N", 0.34, 0.6698, 0.9612], ["O", 0.3152, 0.1585, 0.6525], ["N", 0.3428, 0.8455, 0.8102], ["O", 0.0408, 0.3181, 0.7581], ["O", 0.6654, 0.2517, 0.8686], ["N", 0.8228, 0.1681, 0.9629], ["O", 0.5881, 0.9673, 0.771], ["Al", 0.1145, 0.2553, 0.8723], ["O", 0.9984, 0.0257, 0.6574], ["Al", 0.5355, 0.9794, 0.8138], ["Al", 0.32, 0.6853, 0.7875], ["O", 0.5602, 0.4293, 0.9068], ["Al", 0.0492, 0.939, 0.8779], ["Al", 0.788, 0.5563, 0.7897], ["O", 0.843, 0.3587, 0.6983], ["Al", 0.1318, 0.2831, 0.7259], ["N", 0.055, 0.6646, 0.7084], ["Al", 0.8288, 0.0406, 0.6791], ["Al", 0.2045, 0.5571, 0.8889], ["Al", 0.6765, 0.8265, 0.9199], ["Al", 0.9744, 0.3198, 0.9442], ["O", 0.4657, 0.4919, 0.6566], ["O", 0.8626, 0.5742, 0.8904], ["O", 0.6788, 0.6385, 0.8041], ["O", 0.3551, 0.8202, 0.7014], ["Al", 0.5044, 0.5131, 0.7824], ["O", 0.1574, 0.3496, 0.6531], ["O", 0.2618, 0.2498, 0.7056], ["Al", 0.6597, 0.8467, 0.7693], ["N", 0.8926, 0.6824, 0.9556], ["Al", 0.6665, 0.1919, 0.6773], ["Al", 0.8635, 0.0629, 0.8964], ["Al", 0.0073, 0.3588, 0.6816], ["Al", 0.764, 0.8085, 0.8233], ["Al", 0.5713, 0.0775, 0.7394], ["O", 0.7931, 0.4939, 0.8285], ["O", 0.1279, 0.6246, 0.9152], ["Al", 0.5059, 0.3404, 0.9433], ["O", 0.3363, 0.4108, 0.7633], ["N", 0.2196, 0.7229, 0.7579], ["Al", 0.7388, 0.6409, 0.7365], ["O", 0.1239, 0.1255, 0.7508], ["O", 0.4861, 0.6838, 0.7819], ["O", 0.5856, 0.1723, 0.8097], ["O", 0.8582, 0.6552, 0.6557], ["O", 0.4346, 0.3192, 0.8097], ["Al", 0.1771, 0.1109, 0.6775], ["Al", 0.3188, 0.4993, 0.9499], ["Al", 0.4569, 0.5011, 0.8887], ["O", 0.8907, 0.8026, 0.8486], ["O", 0.6474, 0.3392, 0.9658], ["O", 0.8275, 0.1778, 0.6542], ["Al", 0.2753, 0.1255, 0.7328]]}, "structure_after_r2scan": {"lattice_angstrom": [[9.228, 5.328, 0.0], [-9.228, 5.328, 0.0], [0.0, 0.0, 44.38]], "sites_fractional": [["Si", 0.9981, 0.4979, 0.6174], ["Si", 0.1683, 0.8338, 0.6173], ["Si", 0.9992, 0.0016, 0.6185], ["Si", 0.1624, 0.3333, 0.6154], ["Si", 0.3373, 0.6682, 0.6174], ["Si", 0.3307, 0.1652, 0.6168], ["Si", 0.4936, 0.4959, 0.6202], ["Si", 0.6677, 0.836, 0.6193], ["Si", 0.5003, 0.0035, 0.6163], ["Si", 0.6656, 0.3328, 0.6172], ["Si", 0.8365, 0.6626, 0.6203], ["Si", 0.83, 0.1678, 0.6158], ["C", 0.1674, 0.6652, 0.6041], ["C", 0.3337, 0.0001, 0.6026], ["C", 0.1637, 0.1666, 0.603], ["C", 0.3319, 0.5, 0.603], ["C", 0.5018, 0.8354, 0.6038], ["C", 0.4988, 0.334, 0.6041], ["C", 0.6663, 0.666, 0.607], ["C", 0.8328, 0.0003, 0.6042], ["C", 0.6655, 0.1669, 0.6021], ["C", 0.8331, 0.4991, 0.6031], ["C", 0.9993, 0.8343, 0.6048], ["C", 0.9965, 0.3322, 0.6024], ["Si", 0.1667, 0.666, 0.5611], ["Si", 0.3336, 0.0, 0.5606], ["Si", 0.1658, 0.1662, 0.5607], ["Si", 0.3333, 0.5001, 0.5608], ["Si", 0.5003, 0.8335, 0.5609], ["Si", 0.4999, 0.334, 0.5613], ["Si", 0.6665, 0.6662, 0.5624], ["Si", 0.8332, 0.9995, 0.561], ["Si", 0.6663, 0.1668, 0.5602], ["Si", 0.8333, 0.5, 0.561], ["Si", 0.9995, 0.8335, 0.5616], ["Si", 0.999, 0.3332, 0.5603], ["C", 0.1667, 0.5, 0.5467], ["C", 0.3333, 0.8333, 0.5467], ["C", 0.1667, 1.0, 0.5467], ["C", 0.3333, 0.3333, 0.5467], ["C", 0.5, 0.6667, 0.5467], ["C", 0.5, 0.1667, 0.5467], ["C", 0.6667, 0.5, 0.5467], ["C", 0.8333, 0.8333, 0.5467], ["C", 0.6667, 1.0, 0.5467], ["C", 0.8333, 0.3333, 0.5467], ["C", 0.0, 0.6667, 0.5467], ["C", 0.0, 0.1667, 0.5467], ["Si", 0.1667, 0.5, 0.504], ["Si", 0.3333, 0.8333, 0.504], ["Si", 0.1667, 1.0, 0.504], ["Si", 0.3333, 0.3333, 0.504], ["Si", 0.5, 0.6667, 0.504], ["Si", 0.5, 0.1667, 0.504], ["Si", 0.6667, 0.5, 0.504], ["Si", 0.8333, 0.8333, 0.504], ["Si", 0.6667, 1.0, 0.504], ["Si", 0.8333, 0.3333, 0.504], ["Si", 0.0, 0.6667, 0.504], ["Si", 0.0, 0.1667, 0.504], ["C", 0.1667, 0.6667, 0.4898], ["C", 0.3333, 0.0, 0.4898], ["C", 0.1667, 0.1667, 0.4898], ["C", 0.3333, 0.5, 0.4898], ["C", 0.5, 0.8333, 0.4898], ["C", 0.5, 0.3333, 0.4898], ["C", 0.6667, 0.6667, 0.4898], ["C", 0.8333, 0.0, 0.4898], ["C", 0.6667, 0.1667, 0.4898], ["C", 0.8333, 0.5, 0.4898], ["C", 0.0, 0.8333, 0.4898], ["C", 0.0, 0.3333, 0.4898], ["Si", 0.1667, 0.6667, 0.4473], ["Si", 0.3333, 0.0, 0.4473], ["Si", 0.1667, 0.1667, 0.4473], ["Si", 0.3333, 0.5, 0.4473], ["Si", 0.5, 0.8333, 0.4473], ["Si", 0.5, 0.3333, 0.4473], ["Si", 0.6667, 0.6667, 0.4473], ["Si", 0.8333, 0.0, 0.4473], ["Si", 0.6667, 0.1667, 0.4473], ["Si", 0.8333, 0.5, 0.4473], ["Si", 0.0, 0.8333, 0.4473], ["Si", 0.0, 0.3333, 0.4473], ["C", 1.0, 0.5, 0.4332], ["C", 0.1667, 0.8333, 0.4332], ["C", 0.0, 0.0, 0.4332], ["C", 0.1667, 0.3333, 0.4332], ["C", 0.3333, 0.6667, 0.4332], ["C", 0.3333, 0.1667, 0.4332], ["C", 0.5, 0.5, 0.4332], ["C", 0.6667, 0.8333, 0.4332], ["C", 0.5, 1.0, 0.4332], ["C", 0.6667, 0.3333, 0.4332], ["C", 0.8333, 0.6667, 0.4332], ["C", 0.8333, 0.1667, 0.4332], ["Si", 1.0, 0.5, 0.3906], ["Si", 0.1667, 0.8333, 0.3906], ["Si", 0.0, 0.0, 0.3906], ["Si", 0.1667, 0.3333, 0.3906], ["Si", 0.3333, 0.6667, 0.3906], ["Si", 0.3333, 0.1667, 0.3906], ["Si", 0.5, 0.5, 0.3906], ["Si", 0.6667, 0.8333, 0.3906], ["Si", 0.5, 1.0, 0.3906], ["Si", 0.6667, 0.3333, 0.3906], ["Si", 0.8333, 0.6667, 0.3906], ["Si", 0.8333, 0.1667, 0.3906], ["C", 0.1667, 0.6667, 0.3763], ["C", 0.3333, 0.0, 0.3763], ["C", 0.1667, 0.1667, 0.3763], ["C", 0.3333, 0.5, 0.3763], ["C", 0.5, 0.8333, 0.3763], ["C", 0.5, 0.3333, 0.3763], ["C", 0.6667, 0.6667, 0.3763], ["C", 0.8333, 0.0, 0.3763], ["C", 0.6667, 0.1667, 0.3763], ["C", 0.8333, 0.5, 0.3763], ["C", 0.0, 0.8333, 0.3763], ["C", 0.0, 0.3333, 0.3763], ["H", 0.1667, 0.6667, 0.3522], ["H", 0.3333, 0.0, 0.3522], ["H", 0.1667, 0.1667, 0.3522], ["H", 0.3333, 0.5, 0.3522], ["H", 0.5, 0.8333, 0.3522], ["H", 0.5, 0.3333, 0.3522], ["H", 0.6667, 0.6667, 0.3522], ["H", 0.8333, 0.0, 0.3522], ["H", 0.6667, 0.1667, 0.3522], ["H", 0.8333, 0.5, 0.3522], ["H", 0.0, 0.8333, 0.3522], ["H", 0.0, 0.3333, 0.3522], ["Si", 0.0011, 0.4959, 0.0011], ["Si", 0.1741, 0.8347, 0.9999], ["Si", 0.9987, 0.9981, 0.002], ["Si", 0.16, 0.328, 0.0005], ["Si", 0.3354, 0.6692, 0.9989], ["Si", 0.3313, 0.1676, 0.9993], ["Si", 0.499, 0.4986, 0.0003], ["Si", 0.6671, 0.8293, 0.9959], ["Si", 0.5023, 0.0054, 0.0009], ["Si", 0.6651, 0.3351, 0.0029], ["Si", 0.8467, 0.6654, 0.9944], ["Si", 0.8287, 0.1604, 0.0005], ["C", 0.1676, 0.6664, 0.0139], ["C", 0.3342, 0.0026, 0.0144], ["C", 0.166, 0.1655, 0.0145], ["C", 0.3325, 0.4993, 0.0136], ["C", 0.5036, 0.8357, 0.0125], ["C", 0.497, 0.3332, 0.0148], ["C", 0.6716, 0.6646, 0.0106], ["C", 0.8303, 0.9939, 0.014], ["C", 0.6667, 0.1685, 0.0156], ["C", 0.8356, 0.5004, 0.0136], ["C", 0.0038, 0.8323, 0.0129], ["C", 0.9977, 0.3294, 0.0152], ["Si", 0.167, 0.6668, 0.0566], ["Si", 0.3332, 0.0007, 0.0568], ["Si", 0.1668, 0.1666, 0.057], ["Si", 0.333, 0.5, 0.0564], ["Si", 0.5013, 0.8338, 0.0559], ["Si", 0.4987, 0.3329, 0.0572], ["Si", 0.6684, 0.6667, 0.0552], ["Si", 0.8318, 0.9981, 0.0565], ["Si", 0.6669, 0.1669, 0.0574], ["Si", 0.8339, 0.501, 0.0565], ["Si", 0.0001, 0.8322, 0.0561], ["Si", 0.9995, 0.3324, 0.0571], ["C", 0.1667, 0.5, 0.0708], ["C", 0.3333, 0.8333, 0.0708], ["C", 0.1667, 1.0, 0.0708], ["C", 0.3333, 0.3333, 0.0708], ["C", 0.5, 0.6667, 0.0708], ["C", 0.5, 0.1667, 0.0708], ["C", 0.6667, 0.5, 0.0708], ["C", 0.8333, 0.8333, 0.0708], ["C", 0.6667, 1.0, 0.0708], ["C", 0.8333, 0.3333, 0.0708], ["C", 0.0, 0.6667, 0.0708], ["C", 0.0, 0.1667, 0.0708], ["Si", 0.1667, 0.5, 0.1135], ["Si", 0.3333, 0.8333, 0.1135], ["Si", 0.1667, 1.0, 0.1135], ["Si", 0.3333, 0.3333, 0.1135], ["Si", 0.5, 0.6667, 0.1135], ["Si", 0.5, 0.1667, 0.1135], ["Si", 0.6667, 0.5, 0.1135], ["Si", 0.8333, 0.8333, 0.1135], ["Si", 0.6667, 1.0, 0.1135], ["Si", 0.8333, 0.3333, 0.1135], ["Si", 0.0, 0.6667, 0.1135], ["Si", 0.0, 0.1667, 0.1135], ["C", 0.1667, 0.6667, 0.1277], ["C", 0.3333, 0.0, 0.1277], ["C", 0.1667, 0.1667, 0.1277], ["C", 0.3333, 0.5, 0.1277], ["C", 0.5, 0.8333, 0.1277], ["C", 0.5, 0.3333, 0.1277], ["C", 0.6667, 0.6667, 0.1277], ["C", 0.8333, 0.0, 0.1277], ["C", 0.6667, 0.1667, 0.1277], ["C", 0.8333, 0.5, 0.1277], ["C", 0.0, 0.8333, 0.1277], ["C", 0.0, 0.3333, 0.1277], ["Si", 0.1667, 0.6667, 0.1702], ["Si", 0.3333, 0.0, 0.1702], ["Si", 0.1667, 0.1667, 0.1702], ["Si", 0.3333, 0.5, 0.1702], ["Si", 0.5, 0.8333, 0.1702], ["Si", 0.5, 0.3333, 0.1702], ["Si", 0.6667, 0.6667, 0.1702], ["Si", 0.8333, 0.0, 0.1702], ["Si", 0.6667, 0.1667, 0.1702], ["Si", 0.8333, 0.5, 0.1702], ["Si", 0.0, 0.8333, 0.1702], ["Si", 0.0, 0.3333, 0.1702], ["C", 1.0, 0.5, 0.1843], ["C", 0.1667, 0.8333, 0.1843], ["C", 0.0, 0.0, 0.1843], ["C", 0.1667, 0.3333, 0.1843], ["C", 0.3333, 0.6667, 0.1843], ["C", 0.3333, 0.1667, 0.1843], ["C", 0.5, 0.5, 0.1843], ["C", 0.6667, 0.8333, 0.1843], ["C", 0.5, 1.0, 0.1843], ["C", 0.6667, 0.3333, 0.1843], ["C", 0.8333, 0.6667, 0.1843], ["C", 0.8333, 0.1667, 0.1843], ["Si", 1.0, 0.5, 0.2269], ["Si", 0.1667, 0.8333, 0.2269], ["Si", 0.0, 0.0, 0.2269], ["Si", 0.1667, 0.3333, 0.2269], ["Si", 0.3333, 0.6667, 0.2269], ["Si", 0.3333, 0.1667, 0.2269], ["Si", 0.5, 0.5, 0.2269], ["Si", 0.6667, 0.8333, 0.2269], ["Si", 0.5, 1.0, 0.2269], ["Si", 0.6667, 0.3333, 0.2269], ["Si", 0.8333, 0.6667, 0.2269], ["Si", 0.8333, 0.1667, 0.2269], ["C", 0.1667, 0.6667, 0.2411], ["C", 0.3333, 0.0, 0.2411], ["C", 0.1667, 0.1667, 0.2411], ["C", 0.3333, 0.5, 0.2411], ["C", 0.5, 0.8333, 0.2411], ["C", 0.5, 0.3333, 0.2411], ["C", 0.6667, 0.6667, 0.2411], ["C", 0.8333, 0.0, 0.2411], ["C", 0.6667, 0.1667, 0.2411], ["C", 0.8333, 0.5, 0.2411], ["C", 0.0, 0.8333, 0.2411], ["C", 0.0, 0.3333, 0.2411], ["H", 0.1667, 0.6667, 0.2653], ["H", 0.3333, 0.0, 0.2653], ["H", 0.1667, 0.1667, 0.2653], ["H", 0.3333, 0.5, 0.2653], ["H", 0.5, 0.8333, 0.2653], ["H", 0.5, 0.3333, 0.2653], ["H", 0.6667, 0.6667, 0.2653], ["H", 0.8333, 0.0, 0.2653], ["H", 0.6667, 0.1667, 0.2653], ["H", 0.8333, 0.5, 0.2653], ["H", 0.0, 0.8333, 0.2653], ["H", 0.0, 0.3333, 0.2653], ["Al", 0.2719, 0.2168, 0.8337], ["O", 0.559, 0.1821, 0.709], ["Al", 0.142, 0.1476, 0.9419], ["N", 0.1092, 0.181, 0.8113], ["Al", 0.8851, 0.5371, 0.682], ["Al", 0.8849, 0.3071, 0.7724], ["O", 0.7428, 0.5136, 0.7091], ["Al", 0.343, 0.0216, 0.9398], ["N", 0.6172, 0.4189, 0.7635], ["O", 0.5058, 0.0376, 0.9645], ["O", 0.3715, 0.9056, 0.914], ["Al", 0.0364, 0.0066, 0.7841], ["N", 0.8366, 0.9401, 0.7946], ["O", 0.0055, 0.0011, 0.9646], ["O", 0.6198, 0.8399, 0.8342], ["Al", 0.2331, 0.7712, 0.8466], ["O", 0.9143, 0.1031, 0.86], ["N", 0.3908, 0.0677, 0.7575], ["O", 0.367, 0.6736, 0.655], ["O", 0.4872, 0.9542, 0.8572], ["O", 0.3223, 0.6865, 0.8676], ["N", 0.188, 0.4595, 0.7049], ["Al", 0.9269, 0.6386, 0.8546], ["O", 0.115, 0.8104, 0.868], ["Al", 0.6789, 0.195, 0.947], ["O", 0.1196, 0.905, 0.7901], ["O", 0.3205, 0.3591, 0.862], ["O", 0.1424, 0.9851, 0.9201], ["Al", 0.0481, 0.4361, 0.8295], ["O", 0.6693, 0.7409, 0.7375], ["Al", 0.2667, 0.7495, 0.937], ["Al", 0.6949, 0.3447, 0.7271], ["Al", 0.5179, 0.8044, 0.8676], ["O", 0.6698, 0.3202, 0.6532], ["O", 0.9688, 0.1741, 0.6999], ["O", 0.8779, 0.685, 0.7614], ["Al", 0.7105, 0.3714, 0.8958], ["O", 0.4727, 0.474, 0.962], ["O", 0.7203, 0.2238, 0.7529], ["Al", 0.2128, 0.6329, 0.7191], ["O", 0.6533, 0.0042, 0.7008], ["O", 0.6605, 0.9625, 0.9004], ["O", 0.1832, 0.9744, 0.704], ["O", 0.158, 0.0957, 0.8641], ["Al", 0.2644, 0.8875, 0.7779], ["Al", 0.932, 0.5447, 0.9306], ["O", 0.6727, 0.8666, 0.6572], ["N", 0.1486, 0.3188, 0.961], ["O", 0.0625, 0.6017, 0.8386], ["O", 0.9118, 0.4833, 0.7723], ["O", 0.3028, 0.4787, 0.9103], ["O", 0.0359, 0.1886, 0.9115], ["O", 0.0024, 0.4823, 0.9643], ["O", 0.1783, 0.8341, 0.653], ["N", 0.8826, 0.2706, 0.8145], ["Al", 0.7258, 0.2827, 0.8313], ["O", 0.9928, 0.4824, 0.6546], ["O", 0.197, 0.4885, 0.805], ["O", 0.5557, 0.6808, 0.8909], ["N", 0.8676, 0.881, 0.9067], ["Al", 0.5023, 0.8609, 0.6761], ["N", 0.3282, 0.1749, 0.9587], ["O", 0.6682, 0.8151, 0.9589], ["Al", 0.0152, 0.6439, 0.75], ["Al", 0.9658, 0.8554, 0.9383], ["Al", 0.5383, 0.0526, 0.8905], ["Al", 0.4998, 0.2272, 0.7832], ["Al", 0.1746, 0.3321, 0.7845], ["O", 0.0878, 0.3918, 0.8661], ["O", 0.2119, 0.8494, 0.9624], ["Al", 0.9121, 0.111, 0.8197], ["Al", 0.1851, 0.8219, 0.6908], ["Al", 0.3098, 0.4855, 0.6722], ["O", 0.5173, 0.0112, 0.6539], ["O", 0.5334, 0.1728, 0.9189], ["N", 0.8287, 0.3408, 0.9219], ["N", 0.3358, 0.6608, 0.9607], ["O", 0.3108, 0.1507, 0.6524], ["N", 0.3334, 0.8257, 0.8105], ["O", 0.0357, 0.3019, 0.7581], ["O", 0.6594, 0.2331, 0.8686], ["N", 0.815, 0.1565, 0.9629], ["O", 0.5767, 0.9463, 0.7703], ["Al", 0.1089, 0.2359, 0.8723], ["O", 0.9953, 0.0179, 0.657], ["Al", 0.5266, 0.9585, 0.8141], ["Al", 0.3096, 0.6649, 0.788], ["O", 0.5518, 0.4137, 0.9068], ["Al", 0.0377, 0.9167, 0.8777], ["Al", 0.7789, 0.5355, 0.7898], ["O", 0.8375, 0.3456, 0.698], ["Al", 0.1239, 0.2683, 0.7256], ["N", 0.0473, 0.6505, 0.7083], ["Al", 0.8233, 0.0304, 0.6786], ["Al", 0.1973, 0.5402, 0.8891], ["Al", 0.677, 0.804, 0.9197], ["Al", 0.967, 0.3103, 0.945], ["O", 0.4598, 0.4839, 0.6563], ["O", 0.8532, 0.5562, 0.8905], ["O", 0.6686, 0.6174, 0.8042], ["O", 0.3481, 0.8076, 0.7013], ["Al", 0.4987, 0.4993, 0.7819], ["O", 0.1523, 0.3447, 0.6526], ["O", 0.2542, 0.2342, 0.706], ["Al", 0.649, 0.8273, 0.7691], ["N", 0.8914, 0.6739, 0.9558], ["Al", 0.6622, 0.1828, 0.6768], ["Al", 0.8592, 0.0442, 0.8966], ["Al", 0.0019, 0.3474, 0.6808], ["Al", 0.7549, 0.7888, 0.8231], ["Al", 0.5635, 0.0594, 0.739], ["O", 0.7871, 0.4741, 0.8283], ["O", 0.1219, 0.6111, 0.9151], ["Al", 0.5018, 0.333, 0.9437], ["O", 0.3302, 0.3902, 0.7642], ["N", 0.2108, 0.7031, 0.7581], ["Al", 0.7258, 0.6166, 0.737], ["O", 0.1131, 0.1067, 0.7507], ["O", 0.4766, 0.6652, 0.7822], ["O", 0.5803, 0.151, 0.8094], ["O", 0.8537, 0.647, 0.6559], ["O", 0.4227, 0.287, 0.8109], ["Al", 0.1727, 0.098, 0.6775], ["Al", 0.3142, 0.4898, 0.9499], ["Al", 0.4476, 0.4823, 0.8884], ["O", 0.8825, 0.7816, 0.848], ["O", 0.6445, 0.3327, 0.9655], ["O", 0.8245, 0.1704, 0.6541], ["Al", 0.2655, 0.1075, 0.7331]]}, "definitions": "The barrier for holes is the channel's valence edge less the insulator's, and that for electrons is the insulator's conduction edge less the channel's. By our own rule, the glass's valence edge passes over one filled level for every 20 anions, which in oxides usually puts it 0.2 to 0.7 eV under the highest, and with nitrogen can put it further. Its conduction edge passes over up to as many empty levels that are spread over fewer than ten atoms.", "run_times": ["r²SCAN and HSE06 on the channel's crystal (8 atoms): 8 s on 16 vCPUs (Intel Xeon).", "melt, quench and vibrations of the glass with PET-MAD, 6 runs (130 atoms): 1,934 to 3,005 s each on 4 vCPUs (AMD EPYC).", "r²SCAN relaxation of the glass in the DFT code, 6 runs (130 atoms): 76 to 394 s each on 16 vCPUs (AMD EPYC, Intel Xeon).", "levels of the glass in the DFT code, once with HSE06 and twice with dielectric-dependent PBE0, 6 runs (130 atoms): 138 to 437 s each on 16 vCPUs (AMD EPYC, Intel Xeon).", "melt and quench of the insulator on the channel with PET-MAD, 10 runs (297 atoms): 1,316 to 2,734 s each on 16 vCPUs (AMD EPYC).", "r²SCAN relaxation of the stack in the DFT code, 10 runs (393 atoms): 137 to 563 s each on 16 vCPUs (AMD EPYC, Intel Xeon)."]}